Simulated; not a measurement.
{"formula": "TeO2", "space_group": "P4_12_12", "property": "a dopant's or impurity's charge states, levels and formation energy", "of": {"defect": "Ru on Te's site"}, "series": ["Guests on Te's site in TeO2 (P4_12_12)", "Ru on Te's site in different crystals"], "results": {"r²SCAN": {"method": {"name": "r²SCAN supercell at one k-point, searched from several starting structures in PBEsol, corrected for its size, and set against HSE06's band edges", "program": "VASP 6.6.1 for the supercells and the alignment of the band edges, and our DFT code for the host's permittivities, gap in HSE06 and competing phases, with our own scripts for the search, the relaxations and the size correction", "known_error": "As it's run here, against 33 measured levels of 4d and 5d metals on a site (21 in Si or Ge), this method was 0.18 eV off on average, or 14% of the gap (35% at worst), and mostly too high, where guessing mid-gap is 26% off. Any that it didn't find in the gap (5) count as at its edge. That passed our mark. The tests of the method as it's run here weren't blind: the calculation, and our rules for which values count, were refined after results on those cases had been seen, though nothing was fitted to them. Formation energies were checked only for 8 interstitial 3d metals in Si, and were 0.43 eV (16%) from measured ones on average, and mostly too low.", "formation_energies": "They are VASP's, and aren't shifted to our DFT code's, since no repeat in that code gave one. Only one of the host's elements is set by our DFT code's formation energy of the host. VASP's PAW files here are lighter, and on 247 binary compounds such files' formation energies differed from our DFT code's by 2% on average, but by up to 0.6 eV an ion in oxides."}, "values": {"stable_charges": null, "transition_levels": null, "formation_energy_with_fermi_level_at_valence_band_top_eV": null, "formation_energy_with_fermi_level_in_mid_gap_eV": null}}, "HSE06": {"method": {"name": "HSE06 supercell at one k-point, with the atoms relaxed from where r²SCAN left them after a search in PBEsol, and also from where the other hybrid did, and corrected for its size", "program": "Our DFT code, after the semilocal runs in VASP 6.6.1, with our own scripts for the search, the relaxations and the size correction", "known_error": "As it's run here, against 33 measured levels of 4d and 5d metals on a site (21 in Si or Ge), this method was 0.12 eV off on average, or 10% of the gap (32% at worst), and mostly too high, where guessing mid-gap is 26% off. Any that it didn't find in the gap (6) count as at its edge. That passed our mark. The tests of the method as it's run here weren't blind: the calculation, and our rules for which values count, were refined after results on those cases had been seen, though nothing was fitted to them."}, "values": {"stable_charges": null, "transition_levels": null}}, "DD-RSH-CAM": {"method": {"name": "DD-RSH-CAM supercell at one k-point, with the atoms relaxed from where r²SCAN left them after a search in PBEsol, and also from where the other hybrid did, and corrected for its size", "program": "Our DFT code, after the semilocal runs in VASP 6.6.1, with our own scripts for the search, the relaxations and the size correction", "known_error": "As it's run here, against 31 measured levels of 4d and 5d metals on a site (21 in Si or Ge), this method was 0.17 eV off on average, or 13% of the gap (32% at worst), and mostly too high, where guessing mid-gap is 25% off. Any that it didn't find in the gap (6) count as at its edge. That passed our mark. It gave no value for 2 more. The tests of the method as it's run here weren't blind: the calculation, and our rules for which values count, were refined after results on those cases had been seen, though nothing was fitted to them."}, "values": {"stable_charges": null, "transition_levels": null}}}, "explaining_quantities": {"about": "These are for the first supercell, and the charges that came out stable, except those whose energy is only an estimate. Each functional relaxes from the last one's structure, and stops once it's predicted to gain under 8 meV more (16 in r²SCAN, after its first step), so distances may be a few hundredths of an Å off its own minimum, or still the last one's. One k-point can split bonds that should be equal, by as much as 6% for a soft centre in a narrow gap, and so a splitting of that size doesn't show a real distortion. A guest's move off its site may be false too. Orbitals are Kohn–Sham ones at the supercell's one k-point, which misses the band edges, and count from that functional's own valence-band top with no correction for the cell's charge, so they aren't transition levels. The nearest atoms needn't all be bonded.", "host_band_edges_on_r²SCAN's_structure_with_the_mean_potentials_aligned": {"r²SCAN": {"valence_band_top_eV": 0.0, "conduction_band_bottom_eV": 3.41}, "HSE06": {"valence_band_top_eV": -0.56}}, "r²SCAN": {"moments_and_shares": "within VASP's atomic spheres", "nearest_atoms_of_the_replaced_atom_Å": {"O": [1.88, 1.88, 2.12, 2.12]}, "by_charge": {"+3": {"is_settled": false, "nearest_atoms_Å": {"O": [1.71, 1.77, 1.88, 1.9]}, "guest_off_its_site_Å": 0.44, "largest_move_of_a_host_atom_Å": 0.72, "the_cell's_moment_μB": 1, "moment_on_the_guest_μB": 0.79, "highest_filled_orbital": {"eV": 0.09, "percent_on_the_guest": 1}, "lowest_empty_orbital": {"eV": 0.28, "percent_on_the_guest": 34}}, "+2": {"is_settled": false, "nearest_atoms_Å": {"O": [1.74, 1.8, 1.89, 1.9]}, "guest_off_its_site_Å": 0.37, "largest_move_of_a_host_atom_Å": 0.65, "the_cell's_moment_μB": 2, "moment_on_the_guest_μB": 1.21, "highest_filled_orbital": {"eV": 0.09}, "lowest_empty_orbital": {"eV": 0.51, "percent_on_the_guest": 44}}, "+1": {"is_settled": false, "nearest_atoms_Å": {"O": [1.79, 1.8, 1.97, 1.99]}, "guest_off_its_site_Å": 0.27, "largest_move_of_a_host_atom_Å": 0.47, "the_cell's_moment_μB": 3, "moment_on_the_guest_μB": 1.85, "highest_filled_orbital": {"eV": 0.14}, "lowest_empty_orbital": {"eV": 1.6, "percent_on_the_guest": 65}}, "0": {"is_settled": false, "nearest_atoms_Å": {"O": [1.85, 1.85, 1.97, 1.97]}, "guest_off_its_site_Å": 0.23, "largest_move_of_a_host_atom_Å": 0.19, "the_cell's_moment_μB": 2, "moment_on_the_guest_μB": 1.45, "highest_filled_orbital": {"eV": 1.06, "percent_on_the_guest": 65}, "lowest_empty_orbital": {"eV": 1.91, "percent_on_the_guest": 70}}, "-1": {"is_settled": false, "nearest_atoms_Å": {"O": [2.0, 2.0]}, "guest_off_its_site_Å": 0.54, "largest_move_of_a_host_atom_Å": 0.41, "the_cell's_moment_μB": 3, "moment_on_the_guest_μB": 2.33, "highest_filled_orbital": {"eV": 1.08, "percent_on_the_guest": 82}, "lowest_empty_orbital": {"eV": 2.52, "percent_on_the_guest": 75}}, "-3": {"is_settled": false, "nearest_atoms_Å": {"O": [1.99, 2.01, 2.03, 2.05, 2.09, 2.4]}, "guest_off_its_site_Å": 0.2, "largest_move_of_a_host_atom_Å": 1.17, "the_cell's_moment_μB": 1, "moment_on_the_guest_μB": 0.82, "highest_filled_orbital": {"eV": 1.67, "percent_on_the_guest": 74}, "lowest_empty_orbital": {"eV": 2.6, "percent_on_the_guest": 78}}, "-4": {"is_settled": false, "nearest_atoms_Å": {"O": [2.03, 2.04, 2.07, 2.09, 2.13, 2.41]}, "guest_off_its_site_Å": 0.21, "largest_move_of_a_host_atom_Å": 1.12, "the_cell's_moment_μB": 0, "highest_filled_orbital": {"eV": 2.4, "percent_on_the_guest": 79}, "lowest_empty_orbital": {"eV": 3.14, "percent_on_the_guest": 7}}}}, "HSE06": {"moments_and_shares": "Hirshfeld's and Voronoi's, in our DFT code", "nearest_atoms_of_the_replaced_atom_Å": {"O": [1.87, 1.87, 2.11, 2.11]}, "by_charge": {"+4": {"is_settled": false, "nearest_atoms_Å": {"O": [1.66, 1.66, 1.69, 1.69]}, "guest_off_its_site_Å": 0.12, "largest_move_of_a_host_atom_Å": 1.35, "the_cell's_moment_μB": 0, "highest_filled_orbital": {"eV": 0.18, "percent_on_the_guest": 0}, "lowest_empty_orbital": {"eV": 1.35, "percent_on_the_guest": 37}}, "+3": {"is_settled": false, "nearest_atoms_Å": {"O": [1.69, 1.75, 1.87, 1.89]}, "guest_off_its_site_Å": 0.37, "largest_move_of_a_host_atom_Å": 0.78, "the_cell's_moment_μB": 1, "moment_on_the_guest_μB": 1.13, "highest_filled_orbital": {"eV": 0.13, "percent_on_the_guest": 0}, "lowest_empty_orbital": {"eV": 1.08, "percent_on_the_guest": 0}}, "+1": {"is_settled": false, "nearest_atoms_Å": {"O": [1.75, 1.75, 1.96, 1.98]}, "guest_off_its_site_Å": 0.27, "largest_move_of_a_host_atom_Å": 0.47, "the_cell's_moment_μB": 3, "moment_on_the_guest_μB": 1.88, "highest_filled_orbital": {"eV": 0.01, "percent_on_the_guest": 9}, "lowest_empty_orbital": {"eV": 2.6, "percent_on_the_guest": 56}}, "0": {"is_settled": false, "nearest_atoms_Å": {"O": [1.82, 1.82, 1.96, 1.96]}, "guest_off_its_site_Å": 0.24, "largest_move_of_a_host_atom_Å": 0.19, "the_cell's_moment_μB": 2, "moment_on_the_guest_μB": 1.46, "highest_filled_orbital": {"eV": 0.66, "percent_on_the_guest": 46}, "lowest_empty_orbital": {"eV": 2.91, "percent_on_the_guest": 58}}, "-1": {"is_settled": false, "nearest_atoms_Å": {"O": [1.92, 1.93, 1.99, 1.99]}, "guest_off_its_site_Å": 0.51, "largest_move_of_a_host_atom_Å": 0.39, "the_cell's_moment_μB": 3, "moment_on_the_guest_μB": 2.33, "highest_filled_orbital": {"eV": 0.68, "percent_on_the_guest": 68}, "lowest_empty_orbital": {"eV": 3.56, "percent_on_the_guest": 62}}, "-3": {"is_settled": false, "nearest_atoms_Å": {"O": [1.97, 2.0, 2.01, 2.02, 2.07, 2.41]}, "guest_off_its_site_Å": 0.2, "largest_move_of_a_host_atom_Å": 1.21, "the_cell's_moment_μB": 1, "moment_on_the_guest_μB": 0.81, "highest_filled_orbital": {"eV": 1.36, "percent_on_the_guest": 28}, "lowest_empty_orbital": {"eV": 3.74, "percent_on_the_guest": 55}}, "-4": {"is_settled": false, "nearest_atoms_Å": {"O": [2.02, 2.07, 2.07, 2.13, 2.15, 2.51]}, "guest_off_its_site_Å": 0.2, "largest_move_of_a_host_atom_Å": 1.18, "the_cell's_moment_μB": 0, "highest_filled_orbital": {"eV": 2.26, "percent_on_the_guest": 70}, "lowest_empty_orbital": {"eV": 3.99, "percent_on_the_guest": 1}}}}, "DD-RSH-CAM": {"moments_and_shares": "Hirshfeld's and Voronoi's, in our DFT code", "nearest_atoms_of_the_replaced_atom_Å": {"O": [1.85, 1.85, 2.09, 2.09]}, "by_charge": {"+4": {"is_settled": false, "nearest_atoms_Å": {"O": [1.65, 1.77, 1.88]}, "guest_off_its_site_Å": 0.41, "largest_move_of_a_host_atom_Å": 0.87, "the_cell's_moment_μB": 2, "moment_on_the_guest_μB": 0.96, "highest_filled_orbital": {"eV": 0.28, "percent_on_the_guest": 1}, "lowest_empty_orbital": {"percent_on_the_guest": 28}}, "+1": {"is_settled": false, "nearest_atoms_Å": {"O": [1.72, 1.74, 1.95, 1.97]}, "guest_off_its_site_Å": 0.26, "largest_move_of_a_host_atom_Å": 0.47, "the_cell's_moment_μB": 3, "moment_on_the_guest_μB": 1.96, "highest_filled_orbital": {"eV": -0.03, "percent_on_the_guest": 0}, "lowest_empty_orbital": {"eV": 3.59, "percent_on_the_guest": 57}}, "0": {"is_settled": false, "nearest_atoms_Å": {"O": [1.8, 1.8, 1.95, 1.95]}, "guest_off_its_site_Å": 0.26, "largest_move_of_a_host_atom_Å": 0.17, "the_cell's_moment_μB": 2, "moment_on_the_guest_μB": 1.54, "highest_filled_orbital": {"eV": 0.31, "percent_on_the_guest": 38}, "lowest_empty_orbital": {"percent_on_the_guest": 58}}, "-1": {"is_settled": false, "nearest_atoms_Å": {"O": [1.92, 1.92, 1.98, 1.98]}, "guest_off_its_site_Å": 0.49, "largest_move_of_a_host_atom_Å": 0.4, "the_cell's_moment_μB": 3, "moment_on_the_guest_μB": 2.42, "highest_filled_orbital": {"eV": 0.25, "percent_on_the_guest": 57}, "lowest_empty_orbital": {"eV": 4.55, "percent_on_the_guest": 61}}, "-3": {"is_settled": false, "nearest_atoms_Å": {"O": [1.96, 1.99, 2.01, 2.01, 2.07, 2.45]}, "guest_off_its_site_Å": 0.2, "largest_move_of_a_host_atom_Å": 1.3, "the_cell's_moment_μB": 1, "moment_on_the_guest_μB": 0.84, "highest_filled_orbital": {"eV": 1.34, "percent_on_the_guest": 3}, "lowest_empty_orbital": {"eV": 4.71, "percent_on_the_guest": 34}}, "-4": {"is_settled": false, "nearest_atoms_Å": {"O": [2.01, 2.07, 2.07, 2.12, 2.16]}, "guest_off_its_site_Å": 0.19, "largest_move_of_a_host_atom_Å": 1.23, "the_cell's_moment_μB": 0, "highest_filled_orbital": {"eV": 1.82, "percent_on_the_guest": 62}, "lowest_empty_orbital": {"eV": 4.77, "percent_on_the_guest": 0}}}}}, "structure": {"host": {"relaxed_in": "r²SCAN", "relaxed_by": "our DFT code", "cell": {"a": 4.844, "c": 7.703}, "sites": [["Te", "4a", 0.0299, 0.0299, 0], ["O", "8b", 0.1388, 0.2619, 0.1841]], "starting_structure": "a measured one from the Crystallography Open Database"}, "defect_in_r²SCAN": {"supercell_vectors_Å": [[-9.689, 0.0, 0.0], [0.0, -9.689, 0.0], [-4.844, -4.844, 7.703]], "the_16_nearest_atoms_from_the_guest_by_charge_Å": {"+3, not settled": [["O", 1.18, 0.51, -1.12], ["O", 0.4, 0.77, 1.54], ["O", 0.77, -1.58, 0.66], ["O", -1.37, 1.29, -0.23], ["O", -0.8, -1.07, -1.67], ["O", -1.7, -0.82, 2.81], ["Te", -0.42, -0.29, -3.42], ["Te", -2.61, 2.0, -1.58], ["O", -1.46, -3.37, -0.04], ["Te", 1.77, -2.42, 2.22], ["Te", 2.52, 2.35, -1.58], ["O", 1.44, 3.42, 0.94], ["O", 3.49, 1.63, -0.15], ["O", -2.08, 1.02, -3.08], ["Te", 2.24, -2.79, -1.51], ["O", -3.52, -1.47, 0.88]], "+2, not settled": [["O", 1.16, 0.5, -1.2], ["O", 0.45, 0.86, 1.51], ["O", 0.84, -1.56, 0.65], ["O", -1.37, 1.29, -0.26], ["O", -0.8, -1.14, -1.78], ["O", -1.67, -0.82, 2.74], ["Te", -0.4, -0.3, -3.47], ["Te", -2.59, 2.0, -1.62], ["O", -1.45, -3.37, -0.1], ["Te", 1.8, -2.44, 2.18], ["Te", 2.5, 2.3, -1.65], ["O", -3.47, -1.43, 0.81], ["O", 1.49, 3.46, 0.86], ["O", -2.08, 1.0, -3.12], ["O", 3.51, 1.63, -0.22], ["Te", 2.03, 2.39, 2.31]], "+1, not settled": [["O", 0.45, 0.88, 1.49], ["O", 1.13, 0.53, -1.3], ["O", -1.35, 1.39, -0.34], ["O", 1.19, -1.49, 0.57], ["O", -0.8, -1.16, -1.84], ["O", -1.62, -0.81, 2.64], ["Te", -0.39, -0.28, -3.51], ["O", -1.4, -3.31, -0.18], ["Te", -2.53, 2.06, -1.67], ["Te", 1.9, -2.42, 2.09], ["Te", 2.45, 2.26, -1.71], ["O", -3.42, -1.42, 0.71], ["O", 1.52, 3.47, 0.79], ["Te", 2.05, 2.4, 2.24], ["O", -2.01, 1.02, -3.15], ["O", 3.51, 1.62, -0.29]], "0, not settled": [["O", 0.37, 0.96, 1.54], ["O", 0.97, 0.37, -1.54], ["O", 1.24, -1.45, 0.48], ["O", -1.45, 1.24, -0.49], ["O", -0.93, -1.53, -2.34], ["O", -1.54, -0.93, 2.35], ["Te", 2.26, 1.99, -1.96], ["Te", 1.99, 2.26, 1.96], ["O", 1.42, 3.36, 0.54], ["O", 3.37, 1.42, -0.53], ["Te", 1.9, -2.54, 1.89], ["Te", -2.55, 1.91, -1.89], ["O", -1.47, -3.43, -0.47], ["O", -3.43, -1.47, 0.48], ["Te", -0.43, -0.45, -3.81], ["Te", -0.45, -0.43, 3.82]], "-1, not settled": [["O", 0.02, 0.72, 1.8], ["O", 0.72, 0.03, -1.8], ["O", -1.53, 1.19, -0.49], ["O", 1.18, -1.53, 0.49], ["Te", 1.97, 1.65, -2.01], ["Te", 1.65, 1.97, 2.01], ["O", 3.12, 1.07, -0.63], ["O", 1.06, 3.12, 0.63], ["O", -1.2, -1.89, -2.52], ["O", -1.91, -1.2, 2.54], ["Te", 1.7, -2.71, 1.88], ["Te", -2.72, 1.71, -1.87], ["Te", -0.67, -0.7, -3.88], ["Te", -0.7, -0.67, 3.89], ["O", -1.68, -3.63, -0.53], ["O", -3.64, -1.69, 0.54]], "-3, not settled": [["O", 0.63, 1.24, 1.42], ["O", -0.6, -1.2, -1.5], ["O", 1.11, 0.57, -1.6], ["O", 1.57, -1.27, 0.35], ["O", -1.41, 1.44, -0.56], ["O", -1.2, -0.68, 1.96], ["O", -3.2, -1.28, 0.22], ["Te", -0.2, -0.25, 3.57], ["Te", 2.18, -2.39, 1.71], ["Te", 2.24, 1.98, -2.1], ["Te", 2.12, 2.46, 1.7], ["Te", -2.05, -2.37, -2.02], ["Te", -2.38, 2.08, -2.03], ["O", -1.46, -3.46, -0.53], ["O", 1.06, -1.89, 3.14], ["O", 1.6, 3.48, 0.17]], "-4, not settled": [["O", -0.74, -1.04, -1.58], ["O", 1.16, 0.55, -1.59], ["O", 0.78, 1.17, 1.51], ["O", 1.54, -1.37, 0.29], ["O", -1.36, 1.53, -0.57], ["O", -1.21, -0.65, 1.98], ["O", -3.19, -1.27, 0.21], ["Te", -0.17, -0.24, 3.57], ["Te", 2.24, 1.97, -2.09], ["Te", 2.2, -2.39, 1.69], ["Te", 2.14, 2.46, 1.72], ["O", -1.39, -3.38, -0.54], ["Te", -2.05, -2.35, -2.07], ["Te", -2.36, 2.11, -2.03], ["O", 1.55, 3.44, 0.18], ["O", 1.07, -1.86, 3.11]]}}}, "notes": {"on all the methods": ["Charges from +4 to −4 were calculated, in a supercell of 48 atoms whose images lie 9.7 Å apart. There, at one mean-value k-point, away from Γ, VASP relaxed 44 defect structures with PBEsol, and then, with r²SCAN, the best at each charge that the defect held. A relaxation stops, often at its first step in the second functional, once it is predicted to gain under 4 meV more in the first or 8 meV in the second (16 after its first step), and that gain is counted. One that runs out of steps may have up to 50 meV left. The size correction (after Kumagai and Oba) uses a static permittivity of 19 to 24 by axis.", "Only the nearest neighbours are listed, so longer bonds may be left out.", "Every value leaves out spin–orbit coupling, which in r²SCAN narrows the host's gap by 0.09 eV (3%).", "The host was relaxed with its symmetry kept. On a coarser k-mesh that both codes took, VASP's gap with the supercell's PAW files differs from our DFT code's in HSE06 by +0.014 eV (+0.3%), and in DD-RSH-CAM by −0.061 eV (−1.2%). The conduction-band bottom is set by our DFT code's gap, so depths below it from VASP's cells would change by as much against VASP's own.", "DD-RSH-CAM's share of exact exchange comes from the electronic permittivity in r²SCAN, and wasn't made self-consistent. Fitted to the screening in the random-phase approximation on r²SCAN's bands, its inverse range is 1.34 Å⁻¹.", "The search can miss a lower structure. In the quickest 59 settled defects of a random sample, twelve further random starting structures at each charge that they held lowered the least energy at some Fermi level by over 0.1 eV in 8, in r²SCAN's first supercell, and by up to 1.3 eV (26% of that gap). This record's search had no such random structures.", "To scale any error here, 0.1 eV is 2.4% of this crystal's gap in HSE06. The tests and other runs of ours that the methods' notes cite mostly used earlier builds of the programs."], "on r²SCAN": ["The band edges are HSE06's, by our DFT code, 4.2 eV apart, with the top placed by VASP. Aligned by the mean electrostatic potential, HSE06's valence-band top lies 0.56 eV below r²SCAN's, and its conduction-band bottom 0.20 eV above r²SCAN's, whose gap is 3.41 eV with the supercell's settings. Unless it is said below, a deep level stays put while those edges move, so its depth changes by that edge's shift.", "The defect's levels aren't settled, since at a charge of +4 a rearrangement reached the far half of the cell. Started from the same rearrangement, the perfect supercell gains nothing that matters in PBEsol, so the rearrangement is the defect's own, and reaches too far for this cell.", "The study goes on without counting those runs of the defect, so none of the numbers below is settled.", "At a charge of −3, with one unpaired electron and 82% of the atoms' spin on one Ru, it has 6 O at 1.99 to 2.40 Å, where Te had 4 O at 1.88 to 2.13 Å, and one O atom has moved 1.2 Å towards the defect's site. At a charge of 0, with two unpaired electrons and 77% of the atoms' spin on one Ru, it has 4 O at 1.85 to 1.97 Å, where Te had 4 O at 1.88 to 2.13 Å. At a charge of −4, it has 6 O at 2.03 to 2.41 Å, where Te had 4 O at 1.88 to 2.13 Å, and one O atom has moved 1.1 Å towards the defect's site. At a charge of +1, with three unpaired electrons and 67% of the atoms' spin on one Ru, it has 4 O at 1.79 to 1.99 Å, where Te had 4 O at 1.88 to 2.13 Å, and lies 0.3 Å off the site.", "Formation energy, not settled: 2.46 eV with the Fermi level in mid-gap (−0.48 eV at the valence-band top and −2.38 eV at the conduction-band bottom), under the conditions of growth that favour the defect most, with chemical potentials, counted from the elements at 0 K, of −0.68 eV for Ru and −0.26 eV for Te, in equilibrium with solid RuO₂ from the Materials Project. Where the energy is below zero, the defect would form until it had moved the Fermi level.", "At a charge of −1 the defect can capture a hole from the valence-band top, which frees 2.10 eV. Its luminescence isn't settled, since its levels aren't, so these numbers are only for information. The atoms then move, by 5.4 amu^½ Å in mass-weighted distance, and give 1.09 eV to phonons, so the emission peaks at 1.01 eV. Of that relaxation, 0.25 eV is the correction for the cell's size, mostly for the ions' polarisation beyond it. The motion and its forces are only those within the cell. By the forces that set off that motion, the phonons' mean energy is 42 meV, and so the Huang–Rhys factor is 26. That makes the band 0.50 eV wide at half its height in the cold, and 0.61 eV at 300 K. The two states' parabolas cross 0.24 eV up, which is the classical barrier to capture without light. Any error in HSE06's gap passes into these energies.", "At a charge of +4 at least one starting structure didn't settle, or moved atoms too far out for this cell, and is left out. Where Ru has a partly filled d or f shell, its levels are less sure, since r²SCAN misplaces such a shell. The search stops at a charge of −4, though the defect may have room for more electrons. So a level may be missing, and the formation energy too high where the Fermi level is high.", "These further numbers aren't settled. Another state at a charge of +4 isn't counted, since a rearrangement reached the far half of the cell. If it is counted, then by r²SCAN's own states, at +4, +3, +2, +1, 0, −1, −2, −3 and −4, (+4/+1) lies 0.88 eV above the valence-band top.", "The chemical potentials rest on energies at 0 K in r²SCAN, by our DFT code, of the elements, the host and any competing phases, each relaxed within its symmetry and searched for lower magnetic states in small cells. Those phases were picked from lists of known and predicted crystals by earlier calculations and learned potentials' estimates, so one may have been missed. Unmeasured cells that seem to be only the host with a little of the guest weren't counted.", "The formation energy depends only on the difference between the two chemical potentials, and other pairs may give the same."], "on HSE06": ["The defect's levels aren't settled, since at a charge of +4 a rearrangement reached the far half of the cell. Started from the same rearrangement, the perfect supercell gains nothing that matters in PBEsol, so the rearrangement is the defect's own, and reaches too far for this cell. The study goes on without counting those runs of the defect, so none of the numbers below is settled.", "Our DFT code then relaxed the perfect cell and twelve of the defect's structures in HSE06, on the same lattice. The perfect cell's atoms moved by up to 0.02 Å, which gained 0.09 eV, and the defect's structures were given the same moves beforehand. The valence-band top and the gap of 4.20 eV are HSE06's by our DFT code for the crystal's own cell, whose atoms were relaxed likewise, but on a k-mesh and with its symmetry kept. That widened the gap by 0.03 eV.", "At each structure's end our DFT code searched for a lower electronic state, with the net spin free. The atoms were held in that search, so it can miss a state that is lower only once they have moved. For the states that count it found none more than 0.03 eV lower.", "At a charge of +4 the defect was also relaxed from the structure and spin that it has in DD-RSH-CAM, which gave no clearly lower state that it holds tightly.", "As the Fermi level rises through the gap, the defect's charge goes from +4 to +3, then +1, then 0, then −1, then −3, then −4. (+4/+3) lies 0.15 eV above the valence-band top and 4.05 eV below the conduction-band bottom. (+3/+1) lies 0.31 eV above the valence-band top and 3.89 eV below the conduction-band bottom.", "At a charge of −1, with three unpaired electrons and 77% of the atoms' spin on one Ru, it has 4 O at 1.92 to 1.99 Å, where Te had 4 O at 1.87 to 2.12 Å, and lies 0.5 Å off the site. At a charge of −3, with one unpaired electron and 79% of the atoms' spin on one Ru, it has 5 O at 1.97 to 2.07 Å, where Te had 4 O at 1.87 to 2.12 Å, and one O atom has moved 1.2 Å towards the defect's site. At a charge of 0, with two unpaired electrons and 73% of the atoms' spin on one Ru, it has 4 O at 1.82 to 1.96 Å, where Te had 4 O at 1.87 to 2.12 Å. At a charge of −4, it has 5 O at 2.02 to 2.15 Å, where Te had 4 O at 1.87 to 2.12 Å, and one O atom has moved 1.2 Å towards the defect's site. At a charge of +1, with three unpaired electrons and 63% of the atoms' spin on one Ru, it has 4 O at 1.75 to 1.98 Å, where Te had 4 O at 1.87 to 2.12 Å, and lies 0.3 Å off the site.", "The defect's own relaxation in HSE06 gained 1.47 eV at +4, 0.30 eV at +3, 0.09 eV at +2, 0.05 eV at +1, 0.02 eV at 0, 0.02 eV at −1, 0.02 eV at −2, 0.04 eV at −3 and 0.15 eV at −4.", "At a charge of 0 the defect can capture an electron from the conduction-band bottom, which frees 2.33 eV. Its luminescence isn't settled, since its levels aren't, so these numbers are only for information. The atoms then move, by 5.0 amu^½ Å in mass-weighted distance, and give 1.64 eV to phonons, so the emission peaks at 0.69 eV. Of that relaxation, 0.40 eV is the correction for the cell's size, mostly for the ions' polarisation beyond it. The motion and its forces are only those within the cell. By the forces that set off that motion, the phonons' mean energy is 65 meV, and so the Huang–Rhys factor is 25. That makes the band 0.77 eV wide at half its height in the cold, and 0.83 eV at 300 K. The two states' parabolas cross 0.07 eV up, which is the classical barrier to capture without light. Any error in HSE06's gap passes into these energies.", "At a charge of +4 at least one starting structure didn't settle, or moved atoms too far out for this cell, and is left out. Where Ru has a partly filled d or f shell, its levels are less sure, since its starting structures and spins come from semilocal functionals, and a hybrid too can misplace such a shell. That near the valence-band top, and at so high a charge, (+4/+3) may not lie in the gap at all, given the error of the correction for the cell's size. The search stops at a charge of −4, though the defect may have room for more electrons. So a level may be missing where the Fermi level is high.", "These further numbers aren't settled. Another state at a charge of +4 isn't counted, since a rearrangement reached the far half of the cell before the hybrid's own relaxation. If it is counted, then by HSE06's own states, at +4, +3, +2, +1, 0, −1, −2, −3 and −4, (+4/+1) lies 0.57 eV above the valence-band top."], "on DD-RSH-CAM": ["The defect's levels aren't settled, since at a charge of +4 a rearrangement reached the far half of the cell. Started from the same rearrangement, the perfect supercell gains nothing that matters in PBEsol, so the rearrangement is the defect's own, and reaches too far for this cell. The study goes on without counting those runs of the defect, so none of the numbers below is settled.", "Our DFT code then relaxed the perfect cell and twelve of the defect's structures in DD-RSH-CAM, on the same lattice. The perfect cell's atoms moved by up to 0.05 Å, which gained 0.74 eV, and the defect's structures were given the same moves beforehand. The valence-band top and the gap of 4.97 eV are DD-RSH-CAM's by our DFT code for the crystal's own cell, whose atoms were relaxed likewise, but on a k-mesh and with its symmetry kept. That widened the gap by 0.08 eV. DD-RSH-CAM's share of exact exchange falls from 100% at short range to 20% at long range, which is the inverse of the crystal's electronic permittivity, and is half way between at 0.4 Å.", "At each structure's end our DFT code searched for a lower electronic state, with the net spin free. The atoms were held in that search, so it can miss a state that is lower only once they have moved. At a charge of +4 the state that counts is that search's, with two unpaired electrons, and lies 0.76 eV below the state with no net spin from which the search began, which is part of its gain on relaxing.", "At a charge of +4 the defect was also relaxed from the structure and spin that it has in HSE06, which gave no clearly lower state that it holds tightly.", "As the Fermi level rises through the gap, the defect's charge goes from +4 to +1, then 0, then −1, then −3, then −4. (+4/+1) lies 0.76 eV above the valence-band top and 4.21 eV below the conduction-band bottom.", "That puts (+3/+2) 3.67 eV, (+2/+1) 3.57 eV, (+1/0) 2.33 eV, (0/−1) 2.06 eV, (−1/−3) 1.11 eV and (−3/−4) 0.55 eV below HSE06's conduction-band bottom.", "At a charge of −1, with three unpaired electrons and 80% of the atoms' spin on one Ru, it has 4 O at 1.92 to 1.98 Å, where Te had 4 O at 1.85 to 2.10 Å, and lies 0.5 Å off the site. At a charge of −3, with one unpaired electron and 81% of the atoms' spin on one Ru, it has 5 O at 1.96 to 2.07 Å, where Te had 4 O at 1.85 to 2.10 Å, and one O atom has moved 1.3 Å towards the defect's site. At a charge of 0, with two unpaired electrons and 77% of the atoms' spin on one Ru, it has 4 O at 1.80 to 1.95 Å, where Te had 4 O at 1.85 to 2.10 Å, and lies 0.3 Å off the site. At a charge of −4, it has 5 O at 2.01 to 2.16 Å, where Te had 4 O at 1.85 to 2.10 Å, and one O atom has moved 1.2 Å towards the defect's site. At a charge of +1, with three unpaired electrons and 65% of the atoms' spin on one Ru, it has 4 O at 1.72 to 1.97 Å, where Te had 4 O at 1.85 to 2.10 Å, and lies 0.3 Å off the site.", "The defect's own relaxation in DD-RSH-CAM gained 2.17 eV at +4, 0.54 eV at +3, 0.23 eV at +2, 0.10 eV at +1, 0.04 eV at 0, 0.05 eV at −1, 0.07 eV at −2, 0.13 eV at −3 and 0.28 eV at −4.", "At a charge of 0 the defect can capture an electron from the conduction-band bottom, which frees 3.03 eV. Its luminescence isn't settled, since its levels aren't, so these numbers are only for information. The atoms then move, by 4.7 amu^½ Å in mass-weighted distance, and give 1.87 eV to phonons, so the emission peaks at 1.16 eV. Of that relaxation, 0.44 eV is the correction for the cell's size, mostly for the ions' polarisation beyond it. The motion and its forces are only those within the cell. By the forces that set off that motion, the phonons' mean energy is 73 meV, and so the Huang–Rhys factor is 25. That makes the band 0.87 eV wide at half its height in the cold, and 0.92 eV at 300 K. The two states' parabolas cross 0.18 eV up, which is the classical barrier to capture without light. Any error in DD-RSH-CAM's gap passes into these energies.", "At a charge of +4 at least one starting structure didn't settle, or moved atoms too far out for this cell, and is left out. Where Ru has a partly filled d or f shell, its levels are less sure, since its starting structures and spins come from semilocal functionals, and a hybrid too can misplace such a shell. The search stops at a charge of −4, though the defect may have room for more electrons. So a level may be missing where the Fermi level is high.", "These further numbers aren't settled. Another state at a charge of +4 isn't counted, since a rearrangement reached the far half of the cell before the hybrid's own relaxation. If it is counted, then by DD-RSH-CAM's own states, at +4, +3, +2, +1, 0, −1, −2, −3 and −4, the uncounted state at a charge of +4 misses being stable by 0.60 eV.", "No charge more positive than +4 was calculated, though it may reach one, so a level may be missing, and the formation energy too high."]}, "run_times": ["HSE06 single point, with a search for lower states, in our DFT code, 2 runs (48 atoms): 151 to 248 s each on 8 vCPUs (AMD EPYC).", "HSE06 relaxation, with a search for lower states, in our DFT code, 14 runs (48 atoms): 140 to 2,208 s each on 8 vCPUs (AMD EPYC, Intel Xeon).", "HSE06 band edges of the host in our DFT code (12 atoms): 13 s on 16 vCPUs (AMD EPYC).", "HSE06 relaxation of the host's own cell in our DFT code (12 atoms): 64 s on 8 vCPUs (Intel Xeon).", "HSE06 band edges of the host in our DFT code (12 atoms): 73 s on 8 vCPUs (Intel Xeon).", "DD-RSH-CAM single point, with a search for lower states, in our DFT code, 2 runs (48 atoms): 201 to 512 s each on 8 vCPUs (AMD EPYC).", "DD-RSH-CAM relaxation, with a search for lower states, in our DFT code, 14 runs (48 atoms): 189 to 6,339 s each on 8 vCPUs (AMD EPYC, Intel Xeon).", "DD-RSH-CAM band edges of the host in our DFT code (12 atoms): 32 s on 16 vCPUs (AMD EPYC).", "DD-RSH-CAM relaxation of the host's own cell in our DFT code (12 atoms): 380 s on 8 vCPUs (Intel Xeon).", "DD-RSH-CAM band edges of the host in our DFT code (12 atoms): 66 s on 8 vCPUs (AMD EPYC)."]}